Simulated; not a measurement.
{"formula": "GaAlSb2", "space_group": "P-4m2", "property": "a dopant's or impurity's charge states, levels and formation energy", "of": {"defect": "interstitial Ni"}, "series": ["Guests between the atoms in GaAlSb2 (P-4m2)", "Ni between the atoms in different crystals"], "results": {"r²SCAN+rVV10": {"method": {"name": "r²SCAN+rVV10 supercell at one k-point, searched from several starting structures in PBEsol, corrected for its size, and set against HSE06's band edges, with the energies of the states that are stable or nearly so from a larger supercell of 96 atoms at four k-points", "program": "VASP 6.6.1 for the supercells and the alignment of the band edges, and our DFT code for the host's permittivities, gap in HSE06 and competing phases, with our own scripts for the search, the relaxations and the size correction", "known_error": "As it's run here, against 10 measured levels of interstitials (all in Si or Ge), this method was 0.08 eV off on average, or 7% of the gap (18% at worst), where guessing mid-gap is 27% off. Any that it didn't find in the gap (2) count as at its edge. That passed our mark. The tests of the method as it's run here weren't blind: the calculation, and our rules for which values count, were refined after results on those cases had been seen, though nothing was fitted to them. Formation energies were checked only for 8 interstitial 3d metals in Si, and were 0.43 eV (16%) from measured ones on average, and mostly too low.", "formation_energies": "They are VASP's, all raised by 0.04 eV, which is our DFT code's difference from it on single points at a charge of 0, each with its own elements. That is because VASP's PAW files here are lighter."}, "values": {"host_band_gap_in_HSE06_eV": 1.09, "stable_charges": [1, 0], "transition_levels": [{"charges": "+1/0", "above_valence_band_eV": 0.15, "below_conduction_band_eV": 0.95}], "formation_energy_with_fermi_level_at_valence_band_top_eV": {"+2": 2.38, "+1": 2.0, "0": 2.15, "-1": 3.69, "-2": 4.82}, "formation_energy_with_fermi_level_in_mid_gap_eV": 2.15, "growth_for_these_energies": {"favours_the_defect": "most", "chemical_potentials_from_elements_at_0_K_eV": {"Ni": -0.86}, "in_equilibrium_with": ["elemental Sb", "solid AlSb from the Materials Project", "solid Ni₃Al₄ from the Materials Project"]}, "unpaired_electrons": {"+1": 1, "0": 0}}, "bader_charges": {"method": "Bader's partition of r²SCAN+rVV10's density in our DFT code, on VASP's structures and spins, in units of e. They are usually much smaller than formal charges.", "by_the_cell's_charge": {"+1": {"guest": -0.29, "nearest_neighbours": [{"element": "Ga", "count": 1, "mean_charge": 0.38, "in_the_perfect_crystal": 0.4}, {"element": "Al", "count": 2, "mean_charge": 1.84, "in_the_perfect_crystal": 1.84}, {"element": "Sb", "count": 3, "mean_charge": -0.99, "in_the_perfect_crystal": -1.12}]}, "0": {"guest": -0.4, "nearest_neighbours": [{"element": "Ga", "count": 1, "mean_charge": 0.35, "in_the_perfect_crystal": 0.4}, {"element": "Al", "count": 2, "mean_charge": 1.86, "in_the_perfect_crystal": 1.84}, {"element": "Sb", "count": 3, "mean_charge": -1.04, "in_the_perfect_crystal": -1.12}]}}}, "second_code": {"method": "Our DFT code repeated the stable states in r²SCAN+rVV10 as single points on VASP's structures and spins, with its own PAW files and its own energies of the elements. It then searched each for a lower electronic state, with the spin free and the atoms held. The structures, the band edges, any change in a larger supercell and any hydrogen-like estimate are taken from the first calculation, so those aren't checked.", "levels_above_valence_band": {"(+1/0)": {"VASP_eV": 0.15, "dft_eV": 0.16, "difference_as_percent_of_the_gap": 1.2}}, "formation_energy_from_the_elements_in_mid_gap": {"VASP_eV": 1.25, "dft_eV": 1.29, "difference_as_percent": 2.9}, "search_by_charge": {"+1": "It found no state more than 0.05 eV lower.", "0": "It found no state more than 0.05 eV lower."}}, "g0w0": {"method": "Our DFT code ran G₀W₀ from r²SCAN, without spin–orbit coupling, on the host's own cell, with a k-mesh of 5×5×3, and on the defect's closed shells, with the supercell's 48 sites and one k-point. A closed shell's quasiparticle gives the level with the atoms held, and our own code corrects that for the cell's size, taking its charge as a point. VASP's energy of the relaxation that follows is added where an electron leaves, and subtracted where one arrives. A level that takes several electrons at once is the mean of its steps. These levels weren't converged in the cell's size or checked against measurements, and a d or f level can depend strongly on the functional from which G₀W₀ starts.", "host's_gap_eV": 1.2, "levels": {"(+1/0)": {"r²SCAN+rVV10's_level_as_percent_of_HSE06's_gap": 13, "G₀W₀'s_level_above_its_valence_band_eV": 0.12, "as_percent_of_its_gap": 10, "steps": [{"from_charge": 0, "to_charge": 1, "G₀W₀'s_level_with_the_atoms_held_eV": 0.21, "r²SCAN+rVV10's_relaxation_energy_eV": 0.06, "further_fall_to_the_orientation_as_found_eV": -0.09, "note": "That relaxation is to the final state as relaxed again from its copy nearest the initial structure. The further fall is probably an artefact of this supercell and its k-point. It enters the level as a relaxation does, since the larger supercell's change counts from the orientation as found.", "change_in_a_larger_supercell_eV": -0.05}]}}}}, "HSE06": {"method": {"name": "HSE06 supercell at one k-point, with the atoms relaxed from where r²SCAN+rVV10 left them after a search in PBEsol, and corrected for its size, with r²SCAN+rVV10's changes of energy in a larger supercell of 96 atoms at four k-points", "program": "Our DFT code, after the semilocal runs in VASP 6.6.1, with our own scripts for the search, the relaxations and the size correction", "known_error": "As it's run here, against 9 measured levels of interstitials (all in Si or Ge), this method was 0.13 eV off on average, or 12% of the gap (28% at worst), where guessing mid-gap is 26% off. Any that it didn't find in the gap (2) count as at its edge. That missed our pass mark, since it lacked over a fifth of the levels. It gave no value for 1 more. The tests of the method as it's run here weren't blind: the calculation, and our rules for which values count, were refined after results on those cases had been seen, though nothing was fitted to them."}, "values": {"host_band_gap_eV": 1.09, "stable_charges": [1, 0], "transition_levels": [{"charges": "+1/0", "above_valence_band_eV": 0.29, "below_conduction_band_eV": 0.8}]}}, "DD-RSH-CAM": {"method": {"name": "DD-RSH-CAM supercell at one k-point, with the atoms relaxed from where r²SCAN+rVV10 left them after a search in PBEsol, and also from where the other hybrid did, and corrected for its size, with r²SCAN+rVV10's changes of energy in a larger supercell of 96 atoms at four k-points", "program": "Our DFT code, after the semilocal runs in VASP 6.6.1, with our own scripts for the search, the relaxations and the size correction", "known_error": "As it's run here, against 9 measured levels of interstitials (all in Si or Ge), this method was 0.23 eV off on average, or 20% of the gap (54% at worst), and mostly too high, where guessing mid-gap is 26% off. Any that it didn't find in the gap (2) count as at its edge. That missed our pass mark, since it lacked over a fifth of the levels. It gave no value for 1 more. The tests of the method as it's run here weren't blind: the calculation, and our rules for which values count, were refined after results on those cases had been seen, though nothing was fitted to them."}, "values": {"host_band_gap_eV": 1.16, "stable_charges": [1, 0], "transition_levels": [{"charges": "+1/0", "above_valence_band_eV": 1.11, "below_conduction_band_eV": 0.05, "doubt": "One of its states may have a widely spread carrier, so it is less sure"}]}}}, "formation_energy_from_the_elements_in_mid_gap": {"about": "The guest comes from its element at 0 K, and any atom that it replaces returns to its own, so no compound limits their chemical potentials. The Fermi level is in the middle of HSE06's gap, and each method has its own lowest charge there. The elements have r²SCAN's structures and magnetic orders in each method, but for weak moments and moves worth under 0.05 eV, and any change that r²SCAN found in a larger supercell is added in each. Unless it's noted otherwise, the r²SCAN and rev-vdW-DF2 values are VASP's, shifted by our DFT code's difference from it on single points in r²SCAN. The HSE06 value comes from the same code and supercells as its levels, with no dispersion forces. The rev-vdW-DF2 value comes from single points in VASP on r²SCAN's structures and spins, at each charge within 0.5 eV of the lowest in r²SCAN. HSE06's and rev-vdW-DF2's formation energies haven't been checked against measurements. HSE06's value rests on elemental Ni, and a hybrid is poorly suited to a magnetic metal.", "r²SCAN+rVV10": {"program": "VASP, shifted towards our DFT code", "charge": 0, "energy_eV": 1.29}, "HSE06": {"program": "our DFT code", "charge": 0, "energy_eV": 1.01, "by_charge_with_fermi_level_at_valence_band_top_eV": {"+1": 0.72, "0": 1.01}}, "rev-vdW-DF2": {"program": "VASP, shifted towards our DFT code", "charge": 0, "energy_eV": 1.17}, "agreement": {"on_the_sign": "they agree", "spread_eV": 0.28, "spread_as_percent_of_the_mean_size": 24}}, "explaining_quantities": {"about": "These are for the first supercell, and the charges that came out stable, except those whose energy is only an estimate. Each functional relaxes from the last one's structure, and stops once it's predicted to gain under 8 meV more (16 in r²SCAN, after its first step), so distances may be a few hundredths of an Å off its own minimum, or still the last one's. One k-point can split bonds that should be equal, by as much as 6% for a soft centre in a narrow gap, and so a splitting of that size doesn't show a real distortion. A guest's move off its site may be false too. Orbitals are Kohn–Sham ones at the supercell's one k-point, which misses the band edges, and count from that functional's own valence-band top with no correction for the cell's charge, so they aren't transition levels. The nearest atoms needn't all be bonded.", "host_band_edges_on_r²SCAN+rVV10's_structure_with_the_mean_potentials_aligned": {"r²SCAN+rVV10": {"valence_band_top_eV": 0.0, "conduction_band_bottom_eV": 0.73}, "HSE06": {"valence_band_top_eV": -0.23, "conduction_band_bottom_eV": 0.86}}, "host_static_permittivity_in_r²SCAN_principal_values": [13.6, 13.6, 13.6], "r²SCAN+rVV10": {"moments_and_shares": "within VASP's atomic spheres", "by_charge": {"+1": {"no_atom_moved_in_this_functional": true, "nearest_atoms_Å": {"Al": [2.52, 2.53], "Ga": [2.53], "Sb": [2.56, 2.6, 2.61]}, "largest_move_of_a_host_atom_Å": 0.09, "the_cell's_moment_μB": 1, "moment_on_the_guest_μB": 0.33, "highest_filled_orbital": {"eV": -0.09, "percent_on_the_guest": 11}, "lowest_empty_orbital": {"eV": 0.18, "percent_on_the_guest": 42}}, "0": {"no_atom_moved_in_this_functional": true, "nearest_atoms_Å": {"Ga": [2.47], "Al": [2.5, 2.52], "Sb": [2.6, 2.6, 2.61]}, "largest_move_of_a_host_atom_Å": 0.09, "the_cell's_moment_μB": 0, "highest_filled_orbital": {"eV": 0.13, "percent_on_the_guest": 38}, "lowest_empty_orbital": {"eV": 1.25, "percent_on_the_guest": 16}}}}, "HSE06": {"moments_and_shares": "Hirshfeld's and Voronoi's, in our DFT code", "by_charge": {"+1": {"nearest_atoms_Å": {"Sb": [2.56, 2.63, 2.64], "Ga": [2.59], "Al": [2.6, 2.6]}, "largest_move_of_a_host_atom_Å": 0.11, "the_cell's_moment_μB": 1, "moment_on_the_guest_μB": 0.79, "highest_filled_orbital": {"eV": -0.2, "percent_on_the_guest": 2}, "lowest_empty_orbital": {"eV": 1.31, "percent_on_the_guest": 50}}, "0": {"nearest_atoms_Å": {"Ga": [2.47], "Al": [2.5, 2.52], "Sb": [2.6, 2.6, 2.61]}, "largest_move_of_a_host_atom_Å": 0.09, "the_cell's_moment_μB": 0, "highest_filled_orbital": {"eV": 0.04, "percent_on_the_guest": 14}, "lowest_empty_orbital": {"eV": 1.66, "percent_on_the_guest": 8}}}}, "DD-RSH-CAM": {"moments_and_shares": "Hirshfeld's and Voronoi's, in our DFT code", "by_charge": {"+1": {"nearest_atoms_Å": {"Al": [2.6, 2.61], "Ga": [2.61], "Sb": [2.64, 2.65, 2.65]}, "largest_move_of_a_host_atom_Å": 0.13, "the_cell's_moment_μB": 1, "moment_on_the_guest_μB": 1.05, "highest_filled_orbital": {"eV": -0.16, "percent_on_the_guest": 3}, "lowest_empty_orbital": {"eV": 1.57, "percent_on_the_guest": 12}}, "0": {"nearest_atoms_Å": {"Ga": [2.56], "Al": [2.56, 2.58], "Sb": [2.67, 2.67, 2.7]}, "largest_move_of_a_host_atom_Å": 0.13, "the_cell's_moment_μB": 2, "moment_on_the_guest_μB": 1.18, "highest_filled_orbital": {"eV": 1.12, "percent_on_the_guest": 14}, "lowest_empty_orbital": {"eV": 1.56, "percent_on_the_guest": 13}}}}}, "structure": {"host": {"relaxed_in": "r²SCAN+rVV10", "relaxed_by": "our DFT code", "cell": {"a": 4.338, "c": 6.129}, "sites": [["Ga", "1a", 0, 0, 0], ["Al", "1c", 0.5, 0.5, 0.5], ["Sb", "2g", 0, 0.5, 0.2487]], "starting_structure": "an ordered model of a disordered alloy, made by putting other elements into a structure from the Materials Project or the Crystallography Open Database and relaxing it with the learned potential PET-OMat"}, "defect_in_r²SCAN+rVV10": {"supercell_vectors_Å": [[-4.338, -8.677, -6.129], [4.338, -8.677, 6.129], [-8.677, 4.338, 6.129]], "the_16_nearest_atoms_from_the_guest_by_charge_Å": {"+1": [["Al", 1.15, 2.15, 0.66], ["Al", 1.15, -2.15, 0.66], ["Ga", -0.97, 0.0, -2.33], ["Sb", 1.09, 0.0, 2.32], ["Sb", -1.09, 2.22, -0.8], ["Sb", -1.08, -2.23, -0.81], ["Sb", -3.19, -0.01, 2.26], ["Al", -3.23, -2.18, 0.74], ["Ga", -1.07, -0.01, 3.83], ["Al", -3.25, 2.17, 0.75], ["Sb", 1.16, -0.02, -3.87], ["Ga", 3.31, -0.01, -2.34], ["Sb", 3.33, 2.17, -0.84], ["Sb", 3.34, -2.18, -0.83], ["Sb", -3.16, -0.01, -3.83], ["Sb", 1.13, 4.3, 2.25]], "0": [["Ga", 1.1, 0.01, -2.21], ["Al", -1.05, -2.12, 0.79], ["Al", -1.06, 2.14, 0.8], ["Sb", 1.18, -2.21, -0.68], ["Sb", 1.17, 2.23, -0.67], ["Sb", -1.01, 0.01, 2.41], ["Sb", -1.06, 0.02, -3.76], ["Ga", -3.23, 0.02, -2.24], ["Sb", -3.23, -2.16, -0.74], ["Sb", -3.25, 2.19, -0.72], ["Al", 3.34, -2.16, 0.86], ["Sb", 3.3, 0.01, 2.38], ["Al", 3.33, 2.19, 0.87], ["Ga", 1.16, 0.01, 3.93], ["Sb", 3.27, 0.01, -3.73], ["Sb", -1.04, -4.29, 2.34]]}}}, "notes": {"on all the methods": ["Charges from +4 to −2 were calculated, in a supercell of 48 atoms whose images lie 11.5 Å apart. There, at one mean-value k-point, away from Γ, VASP relaxed 174 defect structures with PBEsol, and then, with r²SCAN+rVV10, the best at each charge that the defect held. A relaxation stops, often at its first step in the second functional, once it is predicted to gain under 4 meV more in the first or 8 meV in the second (16 after its first step), and that gain is counted. One that runs out of steps may have up to 50 meV left. The size correction (after Kumagai and Oba) uses a static permittivity of 13.6. Of the structures in PBEsol, 96 began from random places, at charges of +3, +2, +1, 0 and −1, and eight of these came to no usable end. An earlier best structure at each such charge was also relaxed further in PBEsol, towards a tolerance of 0.2 meV. Where PBEsol left other forms near the best there, the lowest few were relaxed in r²SCAN+rVV10 too. Last, twelve in PBEsol began from the best structure of a nearby charge, which led to a lower state at a charge of −2. That stage, with its finds carried to nearby charges, lowered the first supercell's own state by 0.14 eV at +2 and 0.10 eV at −2. Since the first supercell's size can decide between close structures, two more of them, at a charge of 0, were relaxed in r²SCAN+rVV10 in a larger one too. No clearly lower state came of that.", "Only its likeliest places and some random ones were calculated, so a lower one may have been missed.", "A guest that takes a host atom's site, and leaves that atom between the others, can count as this defect too, but the search often misses such forms. The values aren't compared with those of the two as separate defects, which may cost less.", "Only the nearest neighbours are listed, so longer bonds may be left out.", "Every value leaves out spin–orbit coupling, which in r²SCAN+rVV10 narrows the host's gap by 0.21 eV (28%).", "The host was relaxed with its symmetry kept. On a coarser k-mesh that both codes took, VASP's gap with the supercell's PAW files differs from our DFT code's in HSE06 by +0.032 eV (+2.9%), and in DD-RSH-CAM by +0.132 eV (+11.2%). The conduction-band bottom is set by our DFT code's gap, so depths below it from VASP's cells would change by as much against VASP's own.", "DD-RSH-CAM's share of exact exchange comes from the electronic permittivity in r²SCAN, and wasn't made self-consistent. Fitted to the screening in the random-phase approximation on r²SCAN's bands, its inverse range is 1.15 Å⁻¹.", "The search can still miss a lower structure. In 91 settled defects of a random sample, twelve further random starting structures at each charge that they held lowered the least energy at some Fermi level by over 0.1 eV in 11, in r²SCAN's first supercell. The median of those falls was 0.4 eV (17% of the gap), and the largest 1.9 eV. Counting unstable charges too, 27 of 424 states fell by over 0.1 eV. This record's search had one more round than was tested there, and how often that still misses a structure wasn't measured.", "At a charge of +2 and −2, the search's last stage replaced its earlier state, for a gain of under 0.5 eV. That earlier state could still be the lower in a larger supercell or a hybrid.", "To scale any error here, 0.1 eV is 9.1% of this crystal's gap in HSE06. The tests and other runs of ours that the methods' notes cite mostly used earlier builds of the programs."], "on r²SCAN+rVV10": ["Aligned by the mean electrostatic potential, HSE06's valence-band top lies 0.23 eV below r²SCAN+rVV10's, and its conduction-band bottom 0.13 eV above r²SCAN+rVV10's, whose gap is 0.73 eV with the supercell's settings. Unless it is said below, a deep level stays put while those edges move, so its depth changes by that edge's shift.", "With r²SCAN+rVV10, VASP also relaxed the states that are stable or nearly so in a larger supercell, of 96 atoms whose images lie 15.0 Å apart, and corrected them likewise. That changed their energies by +0.07 eV at +1 and +0.01 eV at 0. In that cell they and the perfect crystal were last relaxed with four k-points in place of one, which by itself changed their energies by up to 0.04 eV. The results include those changes, while the structures are the first cell's. Any other charge takes the change of the nearest one that was repeated. Counting from the valence-band top, the first cell alone gave (+1/0) at 0.20 eV.", "No negative state was found to be stable in the gap (though the crossing (0/−1) lies only 0.45 eV inside the conduction band).", "At a charge of +1, with one unpaired electron and 46% of the atoms' spin on one Ni, it has 2 Al at 2.52 Å, 1 Ga at 2.53 Å and 3 Sb at 2.56 to 2.61 Å. At a charge of 0, it has 1 Ga at 2.47 Å, 2 Al at 2.51 Å and 3 Sb at 2.61 Å.", "At a charge of +2 it or the atoms near it can rearrange, but the best such structure that was found misses being stable by 0.37 eV where it comes nearest: it has 2 Ga at 2.51 Å, 1 Al at 2.54 Å and 3 Sb at 2.54 to 2.60 Å.", "These energies put the crystal 4 meV per atom above its competing phases of other formulas, which is within the functional's error, so it is taken as level with them, which narrows the chemical potentials' range or fixes them. From its element at 0 K, whatever else that would form, it costs 0.86 eV less.", "Where Ni has a partly filled d or f shell, its levels are less sure, since r²SCAN misplaces such a shell.", "With the Fermi level at the valence-band top, the formation energy is 4.09 eV at a charge of +4. By these runs that charge is never stable, and in a larger cell the defect may not keep it.", "At a charge of +3, where it isn't stable, the last carriers may be the band's own, which only so small a cell holds near the defect. The level (+1/0) lies inside r²SCAN's own valence band, and would leave the gap if it moved with that edge to HSE06's.", "The chemical potentials rest on energies at 0 K in r²SCAN+rVV10, by our DFT code, of the elements, the host and any competing phases, each relaxed within its symmetry and searched for lower magnetic states in small cells. Those phases were picked from lists of known and predicted crystals by earlier calculations and learned potentials' estimates, so one may have been missed. Unmeasured cells that seem to be only the host with a little of the guest weren't counted."], "on HSE06": ["Our DFT code then relaxed the perfect cell and eight of the defect's structures in HSE06, on the same lattice but without dispersion forces. The perfect cell's atoms moved by up to 0.01 Å, which gained 0.00 eV, and the defect's structures were given the same moves beforehand. The valence-band top and the gap of 1.09 eV are HSE06's by our DFT code for the crystal's own cell, whose atoms were relaxed likewise, but on a k-mesh and with its symmetry kept. That hardly changed the gap.", "At each structure's end our DFT code searched for a lower electronic state, with the net spin free. The atoms were held in that search, so it can miss a state that is lower only once they have moved. At a charge of +2 it found a state 0.13 eV lower, with a net moment of 0.0 μB, which isn't counted, since a carrier is in a band or a wide orbital there, which gains too much by exchange with itself in so small a cell.", "With r²SCAN+rVV10, VASP also relaxed the states that are stable or nearly so in a larger supercell, of 96 atoms whose images lie 15.0 Å apart, and corrected them likewise. That changed their energies by +0.07 eV at +1 and +0.01 eV at 0. In that cell they and the perfect crystal were last relaxed with four k-points in place of one, which by itself changed their energies by up to 0.04 eV. HSE06 wasn't run in that cell, and its energies at those charges are given the same changes. Any other charge takes the change of the nearest one that was repeated.", "As the Fermi level rises through the gap, the defect's charge goes from +1 to 0. (+1/0) lies 0.29 eV above the valence-band top and 0.80 eV below the conduction-band bottom. No negative state was found to be stable in the gap.", "Counting from the valence-band top, the study from r²SCAN+rVV10's energies, in the same gap, has (+1/0) at 0.15 eV.", "At a charge of +1, with one unpaired electron and 78% of the atoms' spin on one Ni, it has 3 Sb at 2.56 to 2.64 Å, 1 Ga at 2.59 Å and 2 Al at 2.60 Å. At a charge of 0, it has 1 Ga at 2.47 Å, 2 Al at 2.51 Å and 3 Sb at 2.61 Å.", "At a charge of +2 it can rearrange, but the best such structure that was found misses being stable by 0.38 eV where it comes nearest: it has 2 Ga at 2.52 Å, 1 Al at 2.55 Å and 3 Sb at 2.55 to 2.59 Å.", "In HSE06 some of the charge is in a band at a charge of +4 and +3, so those are left out.", "The defect's own relaxation in HSE06 gained 0.02 eV at +2, 0.09 eV at +1, 0.00 eV at 0, 0.01 eV at −1 and 0.01 eV at −2.", "At a charge of +1 the defect can capture an electron from the conduction-band bottom, which frees 0.80 eV. The atoms then move, by 2.1 amu^½ Å in mass-weighted distance, and give 0.16 eV to phonons, so the emission peaks at 0.64 eV. By the forces that set off that motion, the phonons' mean energy is 29 meV, and so the Huang–Rhys factor is 5.7. That makes the band 0.16 eV wide at half its height in the cold, and 0.23 eV at 300 K. The two states' parabolas cross 0.62 eV up, which is the classical barrier to capture without light. Any error in HSE06's gap passes into these energies. The two charges' structures weren't found in matching places and orientations, and copies that are alike in the crystal can differ in energy in this supercell at its one k-point. So the final state was relaxed again from its copy nearest the initial structure, and ended 0.06 eV higher. The forces lead towards that copy, so the relaxation and distance above are to it. Stiff modes rule the phonons' mean energy, so the Huang–Rhys factor is a lower bound. This isn't the light of a transition within Ni's own d or f shells, which wasn't calculated. This hybrid's light, as it's calculated here, wasn't checked against measurement.", "Where Ni has a partly filled d or f shell, its levels are less sure, since its starting structures and spins come from semilocal functionals, and a hybrid too can misplace such a shell."], "on DD-RSH-CAM": ["Our DFT code then relaxed the perfect cell and nine of the defect's structures in DD-RSH-CAM, on the same lattice but without dispersion forces. The perfect cell's atoms moved by up to 0.02 Å, which gained 0.02 eV, and the defect's structures were given the same moves beforehand. The valence-band top and the gap of 1.16 eV are DD-RSH-CAM's by our DFT code for the crystal's own cell, whose atoms were relaxed likewise, but on a k-mesh and with its symmetry kept. That narrowed the gap by 0.01 eV. DD-RSH-CAM's share of exact exchange falls from 100% at short range to 8% at long range, which is the inverse of the crystal's electronic permittivity, and is half way between at 0.4 Å.", "A carrier is widely spread in the hybrid. Such an electron's level is less sure, and for interstitial 3d metals in Si has come out too shallow.", "At each structure's end our DFT code searched for a lower electronic state, with the net spin free. The atoms were held in that search, so it can miss a state that is lower only once they have moved. At a charge of +2 the state that counts is that search's, with two unpaired electrons, and lies 1.51 eV below the state with no net spin from which the search began, which is part of its gain on relaxing. At a charge of 0 the state that counts is that search's, with two unpaired electrons, and lies 0.71 eV below the state with no net spin from which the search began, which is part of its gain on relaxing. At a charge of −2 the state that counts is that search's, with two unpaired electrons, and lies 0.60 eV below the state with no net spin from which the search began, which is part of its gain on relaxing.", "At a charge of 0 the defect was also relaxed from the structure and spin that it has in HSE06, which gave no clearly lower state that it holds tightly.", "With r²SCAN+rVV10, VASP also relaxed the states that are stable or nearly so in a larger supercell, of 96 atoms whose images lie 15.0 Å apart, and corrected them likewise. That changed their energies by +0.07 eV at +1 and +0.01 eV at 0. In that cell they and the perfect crystal were last relaxed with four k-points in place of one, which by itself changed their energies by up to 0.04 eV. DD-RSH-CAM wasn't run in that cell, and its energies at those charges are given the same changes. Any other charge takes the change of the nearest one that was repeated.", "As the Fermi level rises through the gap, the defect's charge goes from +1 to 0. (+1/0) lies 1.11 eV above the valence-band top and 0.05 eV below the conduction-band bottom. No negative state was found to be stable in the gap (though the crossing (0/−1) lies only 0.12 eV inside the conduction band).", "Counting from the valence-band top, the study from r²SCAN+rVV10's energies, in HSE06's gap of 1.1 eV, has (+1/0) at 0.15 eV. That puts (+1/0) 0.95 eV below HSE06's conduction-band bottom.", "At a charge of +1, with one unpaired electron and 95% of the atoms' spin on one Ni, it has 2 Al at 2.60 Å, 1 Ga at 2.61 Å and 3 Sb at 2.65 Å. At a charge of 0, with two unpaired electrons and 59% of the atoms' spin on one Ni, it has 1 Ga at 2.56 Å, 2 Al at 2.57 Å and 3 Sb at 2.67 to 2.70 Å.", "In DD-RSH-CAM some of the charge is in a band at a charge of +4 and +3, so those are left out.", "The defect's own relaxation in DD-RSH-CAM gained 1.63 eV at +2, 0.24 eV at +1, 0.72 eV at 0, 0.15 eV at −1 and 0.62 eV at −2. At a charge of 0 a carrier has a wide orbital, which in so small a cell gains up to 0.14 eV too much by exchange with itself, so it may be bound that much less.", "Where Ni has a partly filled d or f shell, its levels are less sure, since its starting structures and spins come from semilocal functionals, and a hybrid too can misplace such a shell."]}, "run_times": ["HSE06 single point, with a search for lower states, in our DFT code, 2 runs (48 to 49 atoms): 135 to 156 s each on 8 vCPUs (AMD EPYC, Intel Xeon).", "HSE06 relaxation, with a search for lower states, in our DFT code, 10 runs (48 to 49 atoms): 343 to 2,339 s each on 8 vCPUs (AMD EPYC, Intel Xeon).", "HSE06 band edges of the host in our DFT code, 2 runs (4 atoms): 12 to 14 s each on 16 vCPUs (Intel Xeon).", "HSE06 relaxation of the host's own cell in our DFT code (4 atoms): 20 s on 8 vCPUs (Intel Xeon).", "DD-RSH-CAM single point, with a search for lower states, in our DFT code (48 atoms): 342 s on 8 vCPUs (Intel Xeon).", "DD-RSH-CAM relaxation, with a search for lower states, in our DFT code, 10 runs (48 to 49 atoms): 171 to 9,152 s each on 8 vCPUs (AMD EPYC, Intel Xeon).", "DD-RSH-CAM band edges of the host in our DFT code, 2 runs (4 atoms): 16 to 21 s each on 16 vCPUs (Intel Xeon).", "DD-RSH-CAM relaxation of the host's own cell in our DFT code (4 atoms): 11 s on 8 vCPUs (AMD EPYC).", "HSE06 single point of a reference in our DFT code (1 atoms): 94 s on 8 vCPUs (AMD EPYC).", "r²SCAN+rVV10 single point, with a search for lower states, in our DFT code, 3 runs (48 to 49 atoms): 53 to 98 s each on 8 vCPUs (AMD EPYC).", "r²SCAN+rVV10 single point of a reference in our DFT code (1 atoms): 5 s on 8 vCPUs (AMD EPYC).", "G₀W₀ of the host in our DFT code (4 atoms): 17 s on 16 vCPUs (AMD EPYC).", "G₀W₀ of a doped supercell in our DFT code (49 atoms): 84 s on 16 vCPUs (AMD EPYC)."]}